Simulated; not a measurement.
{"material": "amorphous SiO₂/largely crystalline HfO₂ with an oxide layer of 75% Ta and 25% Lu", "family": "dipole layers between amorphous silica and largely crystalline hafnia", "design": {"dopant": "Lu", "codopant": "Ta", "share": 75}, "added_cations_1e14_per_cm2": {"Lu": 1.81, "Ta": 5.44}, "method": "Learned potentials made this structure. NEP89 quenched the two films, and PET-MAD relaxed them, and then, with every mass set to 25 u, melted the middle of the stack at 5000 K, held it at 3200 K for 4.5 ps, cooled it to 1400 K in 9 ps and then to 100 K, and relaxed it. r²SCAN at 500 eV (PAW, Γ point, dipole correction) then relaxed it for up to 12 steps, towards 0.12 eV/Å. Atoms tagged 0 stayed where the potentials put them, and those tagged 2 moved as one body. The undoped stacks' and crystalline oxides' values were calculated beforehand in the DFT code, with the same PAW files. A threshold shift is the vacuum step of a blank, which is the same stack with a layer of HfO₂, less this stack's.", "check_against_measurements": "This method missed its check: for six elements, differences between mean shifts were 0.32 V off, where 0.25 was allowed and predicting no change gives 0.44. That supports a large change's direction, and not its size. The other quantities are unchecked. No measured shift was compared for Lu.", "limits": "There is no silicon channel, gate metal or fixed charge, and the layer was put at the interface by hand. The potentials have no explicit long-range electrostatics. PET-MAD's energies favour large dipoles more than r²SCAN's do, so it probably exaggerates differences between layers. The slab's free faces can set its gap. The melt's height is fixed by an assumed volume for each oxide, which the added thickness mostly repeats.", "note": "This is one small glass. Its step scatters from glass to glass by 0.6 to 1.2 V, depending on the layer, so only the mean of many is a prediction. A state's shares are as the DFT code divides it among the atoms, and another division would give other shares.", "zero_of_the_shifts": "The blank only adds HfO₂ to HfO₂, which should shift nothing, yet its vacuum step lies 0.26 ± 0.05 V from that of the stack with no layer, for an unknown cause. So the zero of these shifts is unsure by about that much, and those from the blank were mostly more negative than the measured ones.", "threshold_shift_of_all_cells_V": {"mean": 0.035, "standard_error": 0.078, "cells": 127, "mean_from_the_stack_with_no_layer": 0.296}, "r2SCAN": {"vacuum_step_hafnia_less_silica_eV": -1.495, "slab_gap_eV": 3.821, "highest_filled_state_shares": {"O": 0.95, "Si": 0.0, "Hf": 0.05, "Ta": 0.01, "Lu": 0.0}, "lowest_empty_state_shares": {"O": 0.35, "Si": 0.01, "Hf": 0.1, "Ta": 0.54, "Lu": 0.0}, "threshold_shift_V": -0.149, "largest_force_left_eV_per_angstrom": 0.118, "dopants": {"Lu": {"effective_coordination_number": 4.37, "oxygen_bond_angstrom": 2.14, "share_of_its_oxygens_on_Si": 0.67, "share_of_its_oxygens_on_Hf": 0.33}, "Ta": {"effective_coordination_number": 5.17, "oxygen_bond_angstrom": 1.949, "share_of_its_oxygens_on_Si": 0.27, "share_of_its_oxygens_on_Hf": 0.62}}, "Si_O_Si_bridges": 39, "oxygens_on_one_Si": 18, "O_O_bonds": 0}, "structure_from_the_learned_potentials": {"cell_angstrom": [10.5, 10.5, 29.0], "elements": "O Si Si O O Si Si O O Si O O Si O O O O O Si O O O O O O O O O Si O O Si O O O Si Si O O O Si O O O Si O O Si O O Si Si Si O Si O O O O Si O O Si Si Si O Si Si O O O O O O Hf O Hf Hf O O O O Hf Hf O Hf O O O O O O Hf Hf O O Hf Hf O O Hf O O Hf Hf O O O O Hf Hf O O Hf O O Hf O O O O O Hf O O Hf O Hf O Hf O O O O Hf O O O Hf O O O O Hf O Ta O O O O O O O O O Ta O O Ta O Ta O Lu O O Ta Ta Lu O O", "tags": "01110100000101101000111101010101000000001111011110100011100101011101100111221122212122111222121122112212222111121121112212121211122222121122112111111111111111111111111111", "positions_angstrom": [[0.079, 10.281, 7.436], [6.35, 3.117, 17.369], [6.714, 6.445, 10.161], [1.268, 3.974, 9.65], [1.404, 2.57, 7.232], [6.617, 3.477, 8.924], [5.028, 10.358, 6.8], [2.867, 2.865, 5.122], [10.083, 4.404, 7.455], [9.795, 4.608, 5.844], [2.537, 8.238, 8.204], [6.023, 6.197, 11.666], [1.362, 2.436, 5.61], [9.539, 10.184, 11.892], [6.03, 0.011, 10.578], [9.0, 10.304, 5.276], [6.152, 7.871, 9.542], [5.268, 10.115, 8.379], [1.043, 3.939, 8.031], [8.203, 4.44, 5.493], [9.891, 1.045, 9.624], [2.614, 9.392, 11.624], [8.491, 7.638, 13.201], [0.292, 8.94, 9.691], [4.459, 1.349, 6.496], [1.278, 1.169, 11.467], [0.972, 0.906, 5.22], [1.73, 1.842, 14.808], [0.024, 10.211, 5.798], [2.436, 5.044, 11.82], [4.045, 9.175, 6.267], [4.868, 1.146, 10.269], [6.815, 3.069, 7.276], [0.403, 8.743, 5.277], [2.076, 5.134, 7.637], [9.358, 0.05, 8.488], [3.682, 5.298, 7.859], [0.218, 3.483, 5.083], [10.279, 6.094, 5.394], [7.656, 1.917, 5.157], [2.238, 8.511, 12.955], [10.378, 3.396, 16.018], [8.194, 4.467, 12.402], [3.382, 0.641, 9.722], [0.621, 7.326, 6.017], [3.643, 5.355, 9.498], [4.321, 4.08, 13.682], [6.478, 9.469, 9.371], [8.126, 9.511, 9.148], [2.228, 7.192, 5.806], [2.674, 0.453, 11.186], [4.264, 2.882, 5.968], [7.805, 0.562, 6.022], [8.265, 0.832, 7.567], [7.985, 2.998, 11.655], [5.391, 2.485, 9.503], [6.421, 5.137, 9.147], [6.435, 10.212, 6.017], [4.238, 3.925, 7.225], [2.169, 5.242, 10.251], [4.31, 6.599, 7.105], [1.313, 6.628, 9.994], [3.308, 7.849, 6.815], [1.366, 3.314, 15.442], [1.109, 7.845, 8.876], [7.789, 3.159, 10.014], [7.058, 3.302, 5.705], [10.144, 0.995, 11.238], [2.424, 3.657, 16.58], [5.545, 3.432, 5.088], [0.199, 7.421, 7.601], [9.429, 2.305, 11.859], [4.238, 0.129, 20.304], [9.147, 5.782, 14.797], [4.149, 3.762, 22.391], [0.267, 3.765, 23.865], [5.968, 9.162, 19.798], [2.576, 7.224, 17.162], [5.564, 5.517, 21.908], [3.035, 5.512, 22.103], [2.709, 0.261, 23.914], [7.416, 9.269, 18.147], [6.812, 2.011, 23.491], [5.536, 5.782, 19.765], [8.286, 5.513, 22.103], [6.813, 9.011, 23.492], [10.037, 8.949, 18.279], [7.216, 6.025, 17.198], [5.569, 8.055, 16.115], [7.958, 7.261, 23.915], [5.518, 3.765, 23.863], [5.562, 2.015, 21.906], [8.96, 4.677, 16.404], [1.564, 9.01, 23.493], [8.223, 6.692, 10.716], [9.622, 5.619, 18.114], [1.563, 5.511, 23.494], [4.15, 7.263, 22.392], [9.614, 3.703, 20.258], [9.694, 0.115, 20.336], [1.563, 2.012, 23.491], [0.268, 0.265, 23.865], [6.568, 3.573, 18.959], [9.4, 3.762, 22.391], [9.4, 7.264, 22.392], [0.267, 7.267, 23.867], [0.313, 2.016, 21.908], [9.553, 1.409, 18.028], [4.796, 9.667, 18.193], [9.964, 7.62, 14.84], [0.052, 1.944, 19.64], [3.036, 9.011, 22.103], [6.788, 0.408, 20.133], [0.345, 5.256, 19.696], [7.959, 0.261, 23.914], [4.055, 1.297, 11.83], [5.789, 10.195, 16.402], [1.957, 5.816, 18.551], [2.708, 7.259, 23.916], [3.035, 2.014, 22.102], [3.751, 1.919, 18.656], [8.285, 9.013, 22.103], [8.94, 10.306, 17.02], [2.709, 3.762, 23.917], [9.993, 7.297, 20.163], [9.399, 0.263, 22.39], [4.714, 0.705, 15.14], [5.553, 1.872, 19.759], [4.469, 6.124, 17.998], [4.148, 0.263, 22.39], [5.517, 0.267, 23.864], [0.314, 5.517, 21.909], [8.285, 2.014, 22.101], [5.517, 7.266, 23.867], [8.475, 7.442, 18.25], [0.314, 9.016, 21.907], [3.216, 7.244, 13.111], [7.038, 7.211, 19.698], [6.814, 5.511, 23.493], [5.564, 9.016, 21.908], [4.521, 7.348, 20.326], [4.341, 4.033, 20.166], [7.959, 3.761, 23.916], [3.2, 3.953, 18.312], [6.349, 5.85, 14.461], [3.026, 0.012, 18.589], [1.448, 3.461, 19.317], [6.094, 1.513, 17.622], [0.678, 7.981, 13.023], [2.428, 9.593, 14.142], [6.731, 2.323, 12.394], [1.557, 0.381, 19.878], [1.019, 7.136, 16.011], [3.598, 6.182, 15.555], [8.779, 8.117, 16.308], [3.041, 5.365, 13.63], [0.045, 9.978, 15.613], [1.536, 4.506, 14.318], [5.534, 6.229, 16.198], [7.551, 0.122, 15.703], [0.458, 9.153, 19.892], [2.825, 9.292, 16.766], [9.69, 8.227, 11.348], [1.827, 0.927, 17.376], [7.553, 3.337, 16.33], [1.794, 0.094, 15.619], [7.453, 6.082, 12.936], [5.068, 2.096, 13.594], [2.135, 8.631, 19.064], [5.089, 3.996, 16.845]]}, "structure_after_r2SCAN": {"cell_angstrom": [10.5, 10.5, 29.0], "elements": "O Si Si O O Si Si O O Si O O Si O O O O O Si O O O O O O O O O Si O O Si O O O Si Si O O O Si O O O Si O O Si O O Si Si Si O Si O O O O Si O O Si Si Si O Si Si O O O O O O Hf O Hf Hf O O O O Hf Hf O Hf O O O O O O Hf Hf O O Hf Hf O O Hf O O Hf Hf O O O O Hf Hf O O Hf O O Hf O O O O O Hf O O Hf O Hf O Hf O O O O Hf O O O Hf O O O O Hf O Ta O O O O O O O O O Ta O O Ta O Ta O Lu O O Ta Ta Lu O O", "tags": "01110100000101101000111101010101000000001111011110100011100101011101100111221122212122111222121122112212222111121121112212121211122222121122112111111111111111111111111111", "positions_angstrom": [[0.079, 10.281, 7.436], [6.366, 3.178, 17.082], [6.661, 6.436, 10.092], [1.25, 3.977, 9.64], [1.404, 2.57, 7.232], [6.635, 3.491, 8.894], [5.028, 10.358, 6.8], [2.867, 2.865, 5.122], [10.083, 4.404, 7.455], [9.795, 4.608, 5.844], [2.537, 8.238, 8.204], [5.984, 6.17, 11.577], [1.362, 2.436, 5.61], [9.59, 10.243, 11.892], [6.034, 0.018, 10.556], [9.0, 10.304, 5.276], [6.131, 7.878, 9.494], [5.268, 10.115, 8.379], [1.043, 3.939, 8.031], [8.203, 4.44, 5.493], [9.873, 1.073, 9.604], [2.628, 9.403, 11.368], [8.47, 7.735, 13.048], [0.298, 8.999, 9.63], [4.459, 1.349, 6.496], [1.308, 1.213, 11.387], [0.972, 0.906, 5.22], [1.702, 1.94, 14.508], [0.024, 10.211, 5.798], [2.413, 5.033, 11.744], [4.045, 9.175, 6.267], [4.889, 1.161, 10.202], [6.815, 3.069, 7.276], [0.403, 8.743, 5.277], [2.076, 5.134, 7.637], [9.358, 0.05, 8.488], [3.682, 5.298, 7.859], [0.218, 3.483, 5.083], [10.279, 6.094, 5.394], [7.656, 1.917, 5.157], [2.253, 8.54, 12.707], [10.377, 3.469, 15.794], [8.218, 4.48, 12.325], [3.396, 0.738, 9.604], [0.621, 7.326, 6.017], [3.639, 5.371, 9.486], [4.322, 4.121, 13.534], [6.474, 9.469, 9.362], [8.133, 9.504, 9.168], [2.228, 7.192, 5.806], [2.683, 0.492, 11.054], [4.264, 2.882, 5.968], [7.805, 0.562, 6.022], [8.265, 0.832, 7.567], [8.02, 3.021, 11.588], [5.427, 2.503, 9.478], [6.395, 5.143, 9.071], [6.435, 10.212, 6.017], [4.238, 3.925, 7.225], [2.145, 5.262, 10.198], [4.31, 6.599, 7.105], [1.294, 6.65, 9.963], [3.308, 7.849, 6.815], [1.356, 3.388, 15.193], [1.108, 7.867, 8.862], [7.831, 3.2, 9.955], [7.058, 3.302, 5.705], [10.173, 1.046, 11.207], [2.44, 3.689, 16.318], [5.545, 3.432, 5.088], [0.199, 7.421, 7.601], [9.468, 2.356, 11.828], [4.245, 0.221, 20.004], [9.16, 5.848, 14.55], [4.163, 3.843, 22.085], [0.281, 3.846, 23.559], [5.986, 9.226, 19.505], [2.588, 7.325, 16.946], [5.578, 5.598, 21.602], [3.049, 5.593, 21.797], [2.723, 0.342, 23.608], [7.417, 9.348, 17.841], [6.827, 2.092, 23.185], [5.585, 5.85, 19.485], [8.3, 5.593, 21.797], [6.828, 9.091, 23.186], [10.038, 9.052, 17.983], [7.229, 6.095, 16.956], [5.585, 8.112, 15.876], [7.972, 7.341, 23.609], [5.532, 3.846, 23.557], [5.576, 2.096, 21.6], [8.948, 4.735, 16.142], [1.578, 9.09, 23.187], [8.178, 6.67, 10.646], [9.642, 5.703, 17.818], [1.578, 5.592, 23.188], [4.164, 7.343, 22.086], [9.614, 3.782, 19.946], [9.702, 0.203, 20.035], [1.577, 2.092, 23.185], [0.282, 0.346, 23.559], [6.601, 3.653, 18.659], [9.415, 3.843, 22.085], [9.414, 7.344, 22.086], [0.281, 7.347, 23.561], [0.327, 2.097, 21.602], [9.563, 1.469, 17.717], [4.795, 9.719, 17.921], [9.997, 7.683, 14.602], [0.046, 2.028, 19.323], [3.05, 9.092, 21.797], [6.792, 0.47, 19.846], [0.349, 5.33, 19.396], [7.973, 0.342, 23.608], [4.065, 1.288, 11.746], [5.798, 10.233, 16.151], [1.971, 5.892, 18.288], [2.722, 7.34, 23.61], [3.049, 2.094, 21.796], [3.764, 2.0, 18.368], [8.299, 9.093, 21.797], [8.951, 10.379, 16.681], [2.724, 3.842, 23.611], [9.984, 7.384, 19.858], [9.413, 0.344, 22.084], [4.582, 0.728, 14.994], [5.569, 1.94, 19.461], [4.486, 6.169, 17.754], [4.163, 0.344, 22.084], [5.531, 0.347, 23.558], [0.329, 5.597, 21.603], [8.3, 2.094, 21.795], [5.531, 7.346, 23.561], [8.499, 7.527, 17.978], [0.328, 9.096, 21.601], [3.238, 7.29, 12.89], [7.064, 7.297, 19.422], [6.828, 5.592, 23.187], [5.578, 9.096, 21.602], [4.545, 7.413, 20.026], [4.372, 4.097, 19.876], [7.974, 3.842, 23.61], [3.216, 4.031, 18.034], [6.348, 5.892, 14.264], [3.027, 0.101, 18.282], [1.446, 3.538, 19.011], [6.116, 1.576, 17.344], [0.694, 8.011, 12.796], [2.452, 9.655, 13.86], [6.752, 2.33, 12.282], [1.554, 0.468, 19.555], [1.039, 7.228, 15.797], [3.596, 6.266, 15.357], [8.795, 8.197, 16.037], [3.066, 5.433, 13.497], [0.073, 10.066, 15.318], [1.508, 4.635, 14.144], [5.545, 6.285, 15.972], [7.527, 0.195, 15.393], [0.454, 9.244, 19.592], [2.811, 9.373, 16.504], [9.598, 8.313, 11.219], [1.856, 1.028, 17.063], [7.543, 3.394, 16.011], [1.827, 0.187, 15.314], [7.502, 6.124, 12.777], [5.082, 2.16, 13.493], [2.142, 8.712, 18.794], [5.1, 4.055, 16.569]]}, "run_times": ["melt and quench of 2 cells with the learned potential PET-MAD, 64 runs (170 atoms): 3,289 to 6,056 s each on 4 vCPUs (AMD EPYC, Intel Xeon).", "r²SCAN relaxation, 127 runs (170 atoms): 133 to 1,243 s each on 16 vCPUs (AMD EPYC, Intel Xeon).", "HSE06 single point, 4 runs (170 atoms): 658 to 1,104 s each on 16 vCPUs (AMD EPYC, Intel Xeon)."]}